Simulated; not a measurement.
{"series": "A film of polar (Pca2₁) HfO₂ (001), at the polar bulk's lattice, between Ti-ended TiN(111) electrodes", "what_changes": "the film's thickness", "about": "These values are gathered from the members' own records, and the series may have further members that aren't given here. A pair of members is compared in the methods that have both. The methods disagree on it if two put it in opposite orders, each by more than any stated margin, and it's otherwise too close to tell if one is within that margin. Signs are counted likewise. A percentage is null where the mean size is within the margin. Agreement between methods doesn't show that they're right.", "quantities": [{"quantity": "the upward polarisation in the film's middle, as a share of the bulk's at the same strain, after relaxing from the upward state", "methods_and_checks": ["Each is a shorted, periodic stack at 0 K, relaxed in r²SCAN+rVV10 in VASP from one domain, with interfaces that the learned potential PET-MAD proposed. The other methods are single points on that structure. The electrodes are strained onto the film, by amounts and in cells that can differ between members. An alloy is one ordered arrangement. A stack with an electrode of pure Fe, Co or Ni has collinear spin, and any other has no spin, even if it's magnetic. The barriers' changes on switching also miss our mark. Eight are a mean of 0.7 eV (130%) from measured ones, which is worse than guessing no change. SrRuO₃'s screening length on BaTiO₃ is 2.1 and 3.4 times two measured ones. An electrode twice as thick moved two stacks' changes by 0.05 eV (14 and 10%). Faces of nearly the same energy can have very different barriers, and the search can miss a lower one. Between HfO₂, Hf₀.₅Zr₀.₅O₂ and ZrO₂ on one electrode, beyond the usual shift between those films, 30% of the barriers differed by over 0.25 eV (14% of their mean), and the worst by 2.5 eV, which can reverse the change on switching. So such a difference may come from the face that was found, and not from the film or electrode."], "members": [{"member": "4 cation planes", "note": "It has doubts on its thinness.", "r²SCAN+rVV10": 1.02}, {"member": "6 cation planes", "note": "It has doubts on its thinness.", "r²SCAN+rVV10": 1.01}, {"member": "8 cation planes", "r²SCAN+rVV10": 1.01}, {"member": "10 cation planes", "r²SCAN+rVV10": 1.01}]}, {"quantity": "the electron barrier at the top electrode, with the polarisation pointing towards it, with HSE06's band edges, in eV", "methods_and_checks": ["Each is a shorted, periodic stack at 0 K, relaxed in r²SCAN+rVV10 in VASP from one domain, with interfaces that the learned potential PET-MAD proposed. The other methods are single points on that structure. The electrodes are strained onto the film, by amounts and in cells that can differ between members. An alloy is one ordered arrangement. A stack with an electrode of pure Fe, Co or Ni has collinear spin, and any other has no spin, even if it's magnetic. A barrier is the distance from the Fermi level to the film's band edge, extrapolated to its outermost cations along the straight line of the electrostatic potential at its middle's atoms, whose slope is the field. In a polar (001) fluorite that line is fitted with a tail from each face, which falls to 31% a plane, so its field is the one that the middle would have without the faces' distortions. The values with HSE06's edges are r²SCAN+rVV10's, moved by HSE06's shift of the edge in the film's bulk, so for one bulk their changes are r²SCAN+rVV10's own. These ideal interfaces miss our marks against measured ones, which are rough, oxidised and full of defects. Our 52 barriers with HSE06's edges are a mean of 0.6 eV (28%) off, counting three that we couldn't calculate as wholly wrong, and their changes between electrodes 0.47 eV (94%), with 71% of signs right. In GaN the Fermi level always came out too near the valence band, by up to 1.2 eV. In our own tests, HSE06 in the whole stack differed from its edges alone by a mean of 0.15 eV, and by up to 0.7 (25%). An electrode twice as thick moved two stacks' barriers by up to 0.07 eV (3%), and Quantum ESPRESSO matched VASP's PBEsol barriers to a mean of 0.01 eV (under 1%). Faces of nearly the same energy can have very different barriers, and the search can miss a lower one. Between HfO₂, Hf₀.₅Zr₀.₅O₂ and ZrO₂ on one electrode, beyond the usual shift between those films, 30% of the barriers differed by over 0.25 eV (14% of their mean), and the worst by 2.5 eV, which can reverse the change on switching. So such a difference may come from the face that was found, and not from the film or electrode."], "members": [{"member": "8 cation planes", "HSE06's edges on r²SCAN+rVV10's line-up": 1.69}, {"member": "10 cation planes", "HSE06's edges on r²SCAN+rVV10's line-up": 1.68}]}, {"quantity": "the electron barrier at the top electrode, with the polarisation pointing towards it, in eV", "methods_and_checks": ["Each is a shorted, periodic stack at 0 K, relaxed in r²SCAN+rVV10 in VASP from one domain, with interfaces that the learned potential PET-MAD proposed. The other methods are single points on that structure. The electrodes are strained onto the film, by amounts and in cells that can differ between members. An alloy is one ordered arrangement. A stack with an electrode of pure Fe, Co or Ni has collinear spin, and any other has no spin, even if it's magnetic. A barrier is the distance from the Fermi level to the film's band edge, extrapolated to its outermost cations along the straight line of the electrostatic potential at its middle's atoms, whose slope is the field. In a polar (001) fluorite that line is fitted with a tail from each face, which falls to 31% a plane, so its field is the one that the middle would have without the faces' distortions. These ideal interfaces miss our marks against measured ones, which are rough, oxidised and full of defects. Our 52 barriers with HSE06's edges are a mean of 0.6 eV (28%) off, counting three that we couldn't calculate as wholly wrong, and their changes between electrodes 0.47 eV (94%), with 71% of signs right. In GaN the Fermi level always came out too near the valence band, by up to 1.2 eV. In our own tests, HSE06 in the whole stack differed from its edges alone by a mean of 0.15 eV, and by up to 0.7 (25%). An electrode twice as thick moved two stacks' barriers by up to 0.07 eV (3%), and Quantum ESPRESSO matched VASP's PBEsol barriers to a mean of 0.01 eV (under 1%). Faces of nearly the same energy can have very different barriers, and the search can miss a lower one. Between HfO₂, Hf₀.₅Zr₀.₅O₂ and ZrO₂ on one electrode, beyond the usual shift between those films, 30% of the barriers differed by over 0.25 eV (14% of their mean), and the worst by 2.5 eV, which can reverse the change on switching. So such a difference may come from the face that was found, and not from the film or electrode."], "members": [{"member": "8 cation planes", "r²SCAN+rVV10": 1.26, "PBEsol": 1.1, "LDA": 1.04, "RPBE": 1.19, "TASK": 1.64}, {"member": "10 cation planes", "r²SCAN+rVV10": 1.26, "PBEsol": 1.08, "LDA": 1.02, "RPBE": 1.18, "TASK": 1.62}], "agreement": {"margin": 0.05, "all methods": {"on_each_member's_sign": {"agree": 2, "disagree": 0}, "on_each_pair's_order": {"agree": 0, "disagree": 0, "too_close_to_tell": 1}}, "PBEsol against r²SCAN+rVV10": {"on_each_member's_sign": {"agree": 2, "disagree": 0}, "on_each_pair's_order": {"agree": 0, "disagree": 0, "too_close_to_tell": 1}, "mean_difference": -0.17, "mean_absolute_difference_as_percent_of_the_mean_size": 13.5, "mean_absolute_difference_in_changes_between_members_as_percent_of_their_mean_size": null}, "LDA against r²SCAN+rVV10": {"on_each_member's_sign": {"agree": 2, "disagree": 0}, "on_each_pair's_order": {"agree": 0, "disagree": 0, "too_close_to_tell": 1}, "mean_difference": -0.23, "mean_absolute_difference_as_percent_of_the_mean_size": 18.3, "mean_absolute_difference_in_changes_between_members_as_percent_of_their_mean_size": null}, "RPBE against r²SCAN+rVV10": {"on_each_member's_sign": {"agree": 2, "disagree": 0}, "on_each_pair's_order": {"agree": 0, "disagree": 0, "too_close_to_tell": 1}, "mean_difference": -0.075, "mean_absolute_difference_as_percent_of_the_mean_size": 6.0, "mean_absolute_difference_in_changes_between_members_as_percent_of_their_mean_size": null}, "TASK against r²SCAN+rVV10": {"on_each_member's_sign": {"agree": 2, "disagree": 0}, "on_each_pair's_order": {"agree": 0, "disagree": 0, "too_close_to_tell": 1}, "mean_difference": 0.37, "mean_absolute_difference_as_percent_of_the_mean_size": 29.4, "mean_absolute_difference_in_changes_between_members_as_percent_of_their_mean_size": null}}}, {"quantity": "the electron barrier at the top electrode, with the polarisation pointing away from it, with HSE06's band edges, in eV", "methods_and_checks": ["Each is a shorted, periodic stack at 0 K, relaxed in r²SCAN+rVV10 in VASP from one domain, with interfaces that the learned potential PET-MAD proposed. The other methods are single points on that structure. The electrodes are strained onto the film, by amounts and in cells that can differ between members. An alloy is one ordered arrangement. A stack with an electrode of pure Fe, Co or Ni has collinear spin, and any other has no spin, even if it's magnetic. A barrier is the distance from the Fermi level to the film's band edge, extrapolated to its outermost cations along the straight line of the electrostatic potential at its middle's atoms, whose slope is the field. In a polar (001) fluorite that line is fitted with a tail from each face, which falls to 31% a plane, so its field is the one that the middle would have without the faces' distortions. The values with HSE06's edges are r²SCAN+rVV10's, moved by HSE06's shift of the edge in the film's bulk, so for one bulk their changes are r²SCAN+rVV10's own. These ideal interfaces miss our marks against measured ones, which are rough, oxidised and full of defects. Our 52 barriers with HSE06's edges are a mean of 0.6 eV (28%) off, counting three that we couldn't calculate as wholly wrong, and their changes between electrodes 0.47 eV (94%), with 71% of signs right. In GaN the Fermi level always came out too near the valence band, by up to 1.2 eV. In our own tests, HSE06 in the whole stack differed from its edges alone by a mean of 0.15 eV, and by up to 0.7 (25%). An electrode twice as thick moved two stacks' barriers by up to 0.07 eV (3%), and Quantum ESPRESSO matched VASP's PBEsol barriers to a mean of 0.01 eV (under 1%). Faces of nearly the same energy can have very different barriers, and the search can miss a lower one. Between HfO₂, Hf₀.₅Zr₀.₅O₂ and ZrO₂ on one electrode, beyond the usual shift between those films, 30% of the barriers differed by over 0.25 eV (14% of their mean), and the worst by 2.5 eV, which can reverse the change on switching. So such a difference may come from the face that was found, and not from the film or electrode."], "members": [{"member": "8 cation planes", "HSE06's edges on r²SCAN+rVV10's line-up": 1.57}, {"member": "10 cation planes", "HSE06's edges on r²SCAN+rVV10's line-up": 1.61}]}, {"quantity": "the electron barrier at the top electrode, with the polarisation pointing away from it, in eV", "methods_and_checks": ["Each is a shorted, periodic stack at 0 K, relaxed in r²SCAN+rVV10 in VASP from one domain, with interfaces that the learned potential PET-MAD proposed. The other methods are single points on that structure. The electrodes are strained onto the film, by amounts and in cells that can differ between members. An alloy is one ordered arrangement. A stack with an electrode of pure Fe, Co or Ni has collinear spin, and any other has no spin, even if it's magnetic. A barrier is the distance from the Fermi level to the film's band edge, extrapolated to its outermost cations along the straight line of the electrostatic potential at its middle's atoms, whose slope is the field. In a polar (001) fluorite that line is fitted with a tail from each face, which falls to 31% a plane, so its field is the one that the middle would have without the faces' distortions. These ideal interfaces miss our marks against measured ones, which are rough, oxidised and full of defects. Our 52 barriers with HSE06's edges are a mean of 0.6 eV (28%) off, counting three that we couldn't calculate as wholly wrong, and their changes between electrodes 0.47 eV (94%), with 71% of signs right. In GaN the Fermi level always came out too near the valence band, by up to 1.2 eV. In our own tests, HSE06 in the whole stack differed from its edges alone by a mean of 0.15 eV, and by up to 0.7 (25%). An electrode twice as thick moved two stacks' barriers by up to 0.07 eV (3%), and Quantum ESPRESSO matched VASP's PBEsol barriers to a mean of 0.01 eV (under 1%). Faces of nearly the same energy can have very different barriers, and the search can miss a lower one. Between HfO₂, Hf₀.₅Zr₀.₅O₂ and ZrO₂ on one electrode, beyond the usual shift between those films, 30% of the barriers differed by over 0.25 eV (14% of their mean), and the worst by 2.5 eV, which can reverse the change on switching. So such a difference may come from the face that was found, and not from the film or electrode."], "members": [{"member": "8 cation planes", "r²SCAN+rVV10": 1.14, "PBEsol": 0.97, "LDA": 0.9, "RPBE": 1.06, "TASK": 1.53}, {"member": "10 cation planes", "r²SCAN+rVV10": 1.18, "PBEsol": 0.99, "LDA": 0.93, "RPBE": 1.09, "TASK": 1.55}], "agreement": {"margin": 0.05, "all methods": {"on_each_member's_sign": {"agree": 2, "disagree": 0}, "on_each_pair's_order": {"agree": 0, "disagree": 0, "too_close_to_tell": 1}}, "PBEsol against r²SCAN+rVV10": {"on_each_member's_sign": {"agree": 2, "disagree": 0}, "on_each_pair's_order": {"agree": 0, "disagree": 0, "too_close_to_tell": 1}, "mean_difference": -0.18, "mean_absolute_difference_as_percent_of_the_mean_size": 15.5, "mean_absolute_difference_in_changes_between_members_as_percent_of_their_mean_size": null}, "LDA against r²SCAN+rVV10": {"on_each_member's_sign": {"agree": 2, "disagree": 0}, "on_each_pair's_order": {"agree": 0, "disagree": 0, "too_close_to_tell": 1}, "mean_difference": -0.245, "mean_absolute_difference_as_percent_of_the_mean_size": 21.1, "mean_absolute_difference_in_changes_between_members_as_percent_of_their_mean_size": null}, "RPBE against r²SCAN+rVV10": {"on_each_member's_sign": {"agree": 2, "disagree": 0}, "on_each_pair's_order": {"agree": 0, "disagree": 0, "too_close_to_tell": 1}, "mean_difference": -0.085, "mean_absolute_difference_as_percent_of_the_mean_size": 7.3, "mean_absolute_difference_in_changes_between_members_as_percent_of_their_mean_size": null}, "TASK against r²SCAN+rVV10": {"on_each_member's_sign": {"agree": 2, "disagree": 0}, "on_each_pair's_order": {"agree": 0, "disagree": 0, "too_close_to_tell": 1}, "mean_difference": 0.38, "mean_absolute_difference_as_percent_of_the_mean_size": 32.8, "mean_absolute_difference_in_changes_between_members_as_percent_of_their_mean_size": null}}}, {"quantity": "the top electrode's electron barrier with the polarisation pointing away from it, less that with it pointing towards it, in eV", "methods_and_checks": ["Each is a shorted, periodic stack at 0 K, relaxed in r²SCAN+rVV10 in VASP from one domain, with interfaces that the learned potential PET-MAD proposed. The other methods are single points on that structure. The electrodes are strained onto the film, by amounts and in cells that can differ between members. An alloy is one ordered arrangement. A stack with an electrode of pure Fe, Co or Ni has collinear spin, and any other has no spin, even if it's magnetic. A barrier is the distance from the Fermi level to the film's band edge, extrapolated to its outermost cations along the straight line of the electrostatic potential at its middle's atoms, whose slope is the field. In a polar (001) fluorite that line is fitted with a tail from each face, which falls to 31% a plane, so its field is the one that the middle would have without the faces' distortions. A cubic electrode on a perovskite starts from one registry in both polarities, and otherwise each polarity has its own lowest interfaces. A change in their bonding can outweigh the imperfect screening, and reverse the sign. The barriers' changes on switching also miss our mark. Eight are a mean of 0.7 eV (130%) from measured ones, which is worse than guessing no change. SrRuO₃'s screening length on BaTiO₃ is 2.1 and 3.4 times two measured ones. An electrode twice as thick moved two stacks' changes by 0.05 eV (14 and 10%). Faces of nearly the same energy can have very different barriers, and the search can miss a lower one. Between HfO₂, Hf₀.₅Zr₀.₅O₂ and ZrO₂ on one electrode, beyond the usual shift between those films, 30% of the barriers differed by over 0.25 eV (14% of their mean), and the worst by 2.5 eV, which can reverse the change on switching. So such a difference may come from the face that was found, and not from the film or electrode."], "members": [{"member": "8 cation planes", "r²SCAN+rVV10": -0.12, "PBEsol": -0.14, "LDA": -0.14, "RPBE": -0.13, "TASK": -0.11}, {"member": "10 cation planes", "r²SCAN+rVV10": -0.07, "PBEsol": -0.09, "LDA": -0.09, "RPBE": -0.09, "TASK": -0.07}], "agreement": {"margin": 0.05, "all methods": {"on_each_member's_sign": {"agree": 2, "disagree": 0}, "on_each_pair's_order": {"agree": 0, "disagree": 0, "too_close_to_tell": 1}}, "PBEsol against r²SCAN+rVV10": {"on_each_member's_sign": {"agree": 2, "disagree": 0}, "on_each_pair's_order": {"agree": 0, "disagree": 0, "too_close_to_tell": 1}, "mean_difference": -0.02, "mean_absolute_difference_as_percent_of_the_mean_size": 21.1, "mean_absolute_difference_in_changes_between_members_as_percent_of_their_mean_size": null}, "LDA against r²SCAN+rVV10": {"on_each_member's_sign": {"agree": 2, "disagree": 0}, "on_each_pair's_order": {"agree": 0, "disagree": 0, "too_close_to_tell": 1}, "mean_difference": -0.02, "mean_absolute_difference_as_percent_of_the_mean_size": 21.1, "mean_absolute_difference_in_changes_between_members_as_percent_of_their_mean_size": null}, "RPBE against r²SCAN+rVV10": {"on_each_member's_sign": {"agree": 2, "disagree": 0}, "on_each_pair's_order": {"agree": 0, "disagree": 0, "too_close_to_tell": 1}, "mean_difference": -0.015, "mean_absolute_difference_as_percent_of_the_mean_size": 15.8, "mean_absolute_difference_in_changes_between_members_as_percent_of_their_mean_size": null}, "TASK against r²SCAN+rVV10": {"on_each_member's_sign": {"agree": 2, "disagree": 0}, "on_each_pair's_order": {"agree": 0, "disagree": 0, "too_close_to_tell": 1}, "mean_difference": 0.005, "mean_absolute_difference_as_percent_of_the_mean_size": 5.3, "mean_absolute_difference_in_changes_between_members_as_percent_of_their_mean_size": null}}}, {"quantity": "the top electrode's effective screening length, in Å", "methods_and_checks": ["Each is a shorted, periodic stack at 0 K, relaxed in r²SCAN+rVV10 in VASP from one domain, with interfaces that the learned potential PET-MAD proposed. The other methods are single points on that structure. The electrodes are strained onto the film, by amounts and in cells that can differ between members. An alloy is one ordered arrangement. A stack with an electrode of pure Fe, Co or Ni has collinear spin, and any other has no spin, even if it's magnetic. A barrier is the distance from the Fermi level to the film's band edge, extrapolated to its outermost cations along the straight line of the electrostatic potential at its middle's atoms, whose slope is the field. In a polar (001) fluorite that line is fitted with a tail from each face, which falls to 31% a plane, so its field is the one that the middle would have without the faces' distortions. The effective screening length is ε₀ times the barrier's change on switching, over the displacement field's. A cubic electrode on a perovskite starts from one registry in both polarities, and otherwise each polarity has its own lowest interfaces. A change in their bonding can outweigh the imperfect screening, and reverse the sign. The barriers' changes on switching also miss our mark. Eight are a mean of 0.7 eV (130%) from measured ones, which is worse than guessing no change. SrRuO₃'s screening length on BaTiO₃ is 2.1 and 3.4 times two measured ones. An electrode twice as thick moved two stacks' changes by 0.05 eV (14 and 10%). Faces of nearly the same energy can have very different barriers, and the search can miss a lower one. Between HfO₂, Hf₀.₅Zr₀.₅O₂ and ZrO₂ on one electrode, beyond the usual shift between those films, 30% of the barriers differed by over 0.25 eV (14% of their mean), and the worst by 2.5 eV, which can reverse the change on switching. So such a difference may come from the face that was found, and not from the film or electrode."], "members": [{"member": "8 cation planes", "r²SCAN+rVV10": -0.01}, {"member": "10 cation planes", "r²SCAN+rVV10": -0.006}]}, {"quantity": "the field along the polarisation, in MV/cm", "methods_and_checks": ["Each is a shorted, periodic stack at 0 K, relaxed in r²SCAN+rVV10 in VASP from one domain, with interfaces that the learned potential PET-MAD proposed. The other methods are single points on that structure. The electrodes are strained onto the film, by amounts and in cells that can differ between members. An alloy is one ordered arrangement. A stack with an electrode of pure Fe, Co or Ni has collinear spin, and any other has no spin, even if it's magnetic. A barrier is the distance from the Fermi level to the film's band edge, extrapolated to its outermost cations along the straight line of the electrostatic potential at its middle's atoms, whose slope is the field. In a polar (001) fluorite that line is fitted with a tail from each face, which falls to 31% a plane, so its field is the one that the middle would have without the faces' distortions. A cubic electrode on a perovskite starts from one registry in both polarities, and otherwise each polarity has its own lowest interfaces. A change in their bonding can outweigh the imperfect screening, and reverse the sign. The barriers' changes on switching also miss our mark. Eight are a mean of 0.7 eV (130%) from measured ones, which is worse than guessing no change. SrRuO₃'s screening length on BaTiO₃ is 2.1 and 3.4 times two measured ones. An electrode twice as thick moved two stacks' changes by 0.05 eV (14 and 10%). Faces of nearly the same energy can have very different barriers, and the search can miss a lower one. Between HfO₂, Hf₀.₅Zr₀.₅O₂ and ZrO₂ on one electrode, beyond the usual shift between those films, 30% of the barriers differed by over 0.25 eV (14% of their mean), and the worst by 2.5 eV, which can reverse the change on switching. So such a difference may come from the face that was found, and not from the film or electrode."], "members": [{"member": "8 cation planes", "r²SCAN+rVV10": 0.69, "PBEsol": 0.77, "LDA": 0.8, "RPBE": 0.75, "TASK": 0.62}, {"member": "10 cation planes", "r²SCAN+rVV10": 0.33, "PBEsol": 0.4, "LDA": 0.4, "RPBE": 0.38, "TASK": 0.29}], "agreement": {"margin": 0.3, "all methods": {"on_each_member's_sign": {"agree": 1, "disagree": 0, "too_close_to_tell": 1}, "on_each_pair's_order": {"agree": 1, "disagree": 0}}, "PBEsol against r²SCAN+rVV10": {"on_each_member's_sign": {"agree": 2, "disagree": 0}, "on_each_pair's_order": {"agree": 1, "disagree": 0}, "mean_difference": 0.075, "mean_absolute_difference_as_percent_of_the_mean_size": 14.7, "mean_absolute_difference_in_changes_between_members_as_percent_of_their_mean_size": 2.8}, "LDA against r²SCAN+rVV10": {"on_each_member's_sign": {"agree": 2, "disagree": 0}, "on_each_pair's_order": {"agree": 1, "disagree": 0}, "mean_difference": 0.09, "mean_absolute_difference_as_percent_of_the_mean_size": 17.6, "mean_absolute_difference_in_changes_between_members_as_percent_of_their_mean_size": 11.1}, "RPBE against r²SCAN+rVV10": {"on_each_member's_sign": {"agree": 2, "disagree": 0}, "on_each_pair's_order": {"agree": 1, "disagree": 0}, "mean_difference": 0.055, "mean_absolute_difference_as_percent_of_the_mean_size": 10.8, "mean_absolute_difference_in_changes_between_members_as_percent_of_their_mean_size": 2.8}, "TASK against r²SCAN+rVV10": {"on_each_member's_sign": {"agree": 1, "disagree": 0, "too_close_to_tell": 1}, "on_each_pair's_order": {"agree": 1, "disagree": 0}, "mean_difference": -0.055, "mean_absolute_difference_as_percent_of_the_mean_size": 10.8, "mean_absolute_difference_in_changes_between_members_as_percent_of_their_mean_size": 8.3}}}]}